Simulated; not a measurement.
{"formula": "Ca5Pt2Ge", "space_group": "I4/mcm", "property": "orbital make-up of the electronic states", "method": {"name": "r²SCAN, with Löwdin's projections of the states", "program": "our DFT code", "known_error": "In our tests on 61 crystals, our DFT code and VASP agreed within 0.05 eV on a centre and 1 point on a share nine times in ten, but another choice of orbitals often changes a share by 10 to 60% of itself, and typically moves a centre by 0.1 eV, or by 0.3 for an early metal's d and 0.7 for a metal's p."}, "notes": ["Our DFT code projects the states on free atoms' orbitals, made orthogonal by Löwdin's method, and our own script averages over energy, so counts and shares are approximate.", "A shell's centre is the mean energy of the middle 80% of its filled states, over all its element's atoms, and its marks are the means around their 10% and 90% points. Its count includes its share of the bonds, so a formally empty shell has one too.", "Energies are from the Fermi level, and states are counted down to −12 eV, or −17 for Ge 4s and Ge 4p. A shell may have gaps between its marks, so its centre is a mean and needn't be a level. Weight in a distant band can pull a mark far out, and the centre too.", "Densities of states are of both spins, and are converged to about 5%, except beside narrow peaks and in dips. Those at the Fermi level are averaged over about 0.1 eV, so beside a steep edge they take in its tail.", "The rest of the states lies in shells that aren't named, such as most elements' outer s, or in no orbital, as between the atoms. Most metals' empty p shells aren't projected on, so their neighbours' counts and shares take in part of that weight.", "The empty d shell of Ca is projected on for the shares, and not for the counts.", "The d shell of Ca is wide enough to take in part of the neighbours' states, so its weight at the Fermi level can be too high.", "These states are calculated without spin–orbit coupling, which would split Pt 5d."], "structure": {"cell": {"a": 7.681, "c": 14.179}, "sites": [["Ca", "4c", 0, 0, 0], ["Ca", "16l", 0.1738, 0.6738, 0.1394], ["Pt", "8h", 0.3759, 0.8759, 0], ["Ge", "4a", 0, 0, 0.25]], "relaxed_in": "r²SCAN", "starting_structure": "a calculated one from the Alexandria database"}, "values": {"filled_shells": {"Pt 5d": {"electrons_per_atom": 9.5, "centre_eV": -3.22, "lower_mark_eV": -4.0, "upper_mark_eV": -2.1}, "Ge 4s": {"electrons_per_atom": 1.8, "centre_eV": -8.03, "lower_mark_eV": -8.2, "upper_mark_eV": -5.8}, "Ge 4p": {"electrons_per_atom": 4.2, "centre_eV": -1.66, "lower_mark_eV": -2.8, "upper_mark_eV": -1.0}}, "states_at_the_fermi_level_per_eV_per_atom": 0.55, "mean_states_per_eV_per_atom_in_ranges_from_the_fermi_level": {"−1.5 to 0 eV": 0.4, "−0.3 to 0 eV": 0.36, "0 to 0.3 eV": 0.63, "0 to 1.5 eV": 0.74}, "shares_at_the_fermi_level_percent": {"Ca 3d": 44, "Ge 4p": 15, "Pt 5d": 5, "Ge 4s": 1, "the rest": 35}, "states_at_the_fermi_level_per_eV_per_atom_of_its_element": {"Ca 3d": 0.39, "Pt 5d": 0.11, "Ge 4s": 0.031, "Ge 4p": 0.65}}, "ground_state": {"method": "r²SCAN", "program": "our DFT code", "energy_above_hull_meV_per_atom": 10, "magnetic_order": "none"}, "notes_on_the_results": {"notes": ["Within 1.5 eV of the Fermi level the density of states, per eV and atom and averaged over about 0.1 eV, is highest (1.18) at −1.40 eV. It stays above half of that from −1.73 to −1.23 eV, which reaches beyond those 1.5 eV. Within 1.5 eV of the Fermi level it is lowest (0.040) at −1.00 eV."]}, "run_times": {"this_property": ["Our DFT code, r²SCAN single point with density of states, 2 runs (16 atoms, 6×6×6 k-mesh, 10×10×10 k-mesh for the density of states, spin-polarised): 1.8 to 1.9 min each on 16 vCPUs (AMD EPYC).", "Of these, the runs added for the analysis of the shells (methods run: r²SCAN) used 29 vCPU-minutes.", "Of these, the runs added for the analysis of the Fermi level (methods run: r²SCAN) used 30 vCPU-minutes.", "A calculation may also rest on runs that weren't added for it."]}}